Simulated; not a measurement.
{"formula": "Li4Mn3V(PO4)4", "space_group": "Pm", "property": "refractive index and optical absorption", "method": {"name": "r²SCAN+U by independent particles, moved to HSE06's gap, without excitons, local fields, phonons or spin–orbit coupling", "program": "dft", "known_error": "We have no test on magnets, and in our tests on 54 other crystals with direct gaps over 1.2 eV, it missed the refractive index measured below the gap by 3% on average."}, "notes": ["In a magnet one shift for all transitions is crude, and those within an ion's own shell, which colour many such crystals, are missing.", "The onsets share the error of HSE06's gap. In our tests on 44 magnetic insulators of 3d metals, HSE06 missed the measured gap, mostly an edge of absorption, by 0.7 eV on average, and was usually too wide.", "The remaining notes are on the crystal's structure and ground state.", "In our tests on oxides, the gap in r²SCAN with a U missed measured ones by 0.5 eV on average, and was about as often too wide as too narrow.", "r²SCAN+U can choose the wrong magnetic order, or give one to a crystal that really has none."], "caution": "The crystal's structure or ground state is in some doubt; see the notes after the results.", "structure": {"cell": {"a": 4.721, "b": 6.085, "c": 10.415, "beta": 89.95}, "sites": [["Li", "2c", 0, 0.2485, 0], ["Li", "2c", 0.4992, 0.2521, 0.4983], ["Mn", "1a", 0.0286, 0, 0.7187], ["Mn", "1a", 0.4699, 0, 0.2219], ["Mn", "1b", 0.527, 0.5, 0.78], ["V", "1b", 0.9753, 0.5, 0.2766], ["P", "1a", 0.5894, 0, 0.9101], ["P", "1a", 0.9068, 0, 0.4101], ["P", "1b", 0.0881, 0.5, 0.5892], ["P", "1b", 0.4074, 0.5, 0.0936], ["O", "1a", 0.2296, 0, 0.4065], ["O", "1a", 0.2664, 0, 0.9064], ["O", "1a", 0.7116, 0, 0.0474], ["O", "1a", 0.783, 0, 0.5472], ["O", "1b", 0.2099, 0.5, 0.4518], ["O", "1b", 0.2871, 0.5, 0.9562], ["O", "1b", 0.73, 0.5, 0.0978], ["O", "1b", 0.7656, 0.5, 0.5945], ["O", "2c", 0.222, 0.2989, 0.6592], ["O", "2c", 0.2712, 0.2988, 0.1633], ["O", "2c", 0.7223, 0.2017, 0.8407], ["O", "2c", 0.7741, 0.2024, 0.341]], "relaxed_in": "r²SCAN+U (U = 1.7 eV on Mn and 1 eV on V)", "starting_structure": "a calculated one from the Materials Project"}, "values": {"refractive_index_at_long_wavelengths": 1.68, "electronic_permittivity": 2.84, "refractive_index_at_589_nm": 1.7, "refractive_index_at_589_nm_by_polarisation": {"along b": 1.69, "at 23° from c": 1.7, "at 23° from a": 1.71}, "birefringence_at_long_wavelengths": 0.013, "birefringence_at_589_nm": 0.012, "abbe_number": 61, "onset_of_direct_absorption_at_1_per_μm_eV": 4.43, "onset_above_band_gap_eV": 0.77, "onset_of_direct_absorption_at_10_per_μm_eV": 7.41, "direct_absorption_at_589_nm_per_μm": 0, "efficiency_of_an_ideal_solar_cell_0.5_μm_thick_by_direct_absorption_percent": 0.0}, "ground_state": {"method": "r²SCAN+U", "program": "dft", "energy_above_hull_meV_per_atom": 4, "magnetic_order": "ferrimagnetic", "kind_of_order_is_decided_in_this_method": false}, "notes_on_the_results": {"notes": ["Every transition is moved up by 0.92 eV, which makes the least direct gap 3.81 eV, as in HSE06. The band gap in HSE06 is 3.67 eV, and without a phonon or the flip of a spin nothing is absorbed between the two.", "The transition across r²SCAN+U's least direct gap, at Γ, is forbidden or nearly so: its Kane energy 2|p|²/m is under 0.01 eV. No transition at that point up to 3.0 eV higher has a mean Kane energy of 1 eV.", "Direct absorption that is under 1 per μm, but can still matter in a thick piece, begins at the least direct gap of 3.81 eV.", "Some polarisation reaches 1 per μm at 4.30 eV, and at 4.60 eV all of them do, a spread of 0.30 eV. The first polarisation lies along b and the last nearly perpendicular to the ab plane, 90° apart. In between, the strongest absorption falls back to 0.92 per μm, at 4.35 eV.", "The remaining notes are on the crystal's structure and ground state.", "The magnetic order is undecided, since the lowest states are too close to rank with confidence."]}, "run_times": {"this_property": ["HSE06 single point with band energies (28 atoms, 30 k-points, bands at 6 k-points, spin-polarised): 76 s on 16 vCPUs (Intel Xeon).", "r²SCAN+U single point with independent-particle optics (28 atoms, 120 k-points, 30-point k-mesh for the optics, 185 bands, k·p interpolation between the k-points, spin-polarised): 2.1 min on 16 vCPUs (Intel Xeon).", "r²SCAN+U single point with independent-particle optics (28 atoms, 120 k-points, 1 k-point for the optics, 61 empty bands, spin-polarised): 2.3 min on 16 vCPUs (Intel Xeon).", "Together these used 91 vCPU-minutes."]}}